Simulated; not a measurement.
{"material": "amorphous SiO₂/largely crystalline HfO₂ with an oxide layer of 75% In and 25% Ho", "family": "dipole layers between amorphous silica and largely crystalline hafnia", "design": {"dopant": "Ho", "codopant": "In", "share": 75}, "added_cations_1e14_per_cm2": {"Ho": 1.81, "In": 5.44}, "method": "Learned potentials made this structure. NEP89 quenched the two films, and PET-MAD relaxed them, and then, with every mass set to 25 u, melted the middle of the stack at 5000 K, held it at 3200 K for 4.5 ps, cooled it to 1400 K in 9 ps and then to 100 K, and relaxed it. r²SCAN in our DFT code at 500 eV (PAW, Γ point, dipole correction) then relaxed it for up to 12 steps, towards 0.12 eV/Å. Atoms tagged 0 stayed where the potentials put them, and those tagged 2 moved as one body. The undoped stacks' and crystalline oxides' values were calculated beforehand in our DFT code, with the same PAW files. A threshold shift is the vacuum step of a blank, which is the same stack with a layer of HfO₂, less this stack's. The learned potential is poor for open 4f shells, so it melted Y in place of Ho, and only the DFT relaxation tells the two apart. There Ho is trivalent, with its 4f electrons held in the core, so their levels are left out of the gap.", "check_against_measurements": "This method missed its check: for six elements, differences between mean shifts were 0.32 V off, where 0.25 was allowed and predicting no change gives 0.44. That supports a large change's direction, and not its size. The other quantities are unchecked. No measured shift was compared for Ho. No measured shift was compared for In.", "limits": "There is no silicon channel, gate metal or fixed charge, and the layer was put at the interface by hand. The potentials have no explicit long-range electrostatics. PET-MAD's energies favour large dipoles more than r²SCAN's do, so it probably exaggerates differences between layers. The slab's free faces can set its gap. The melt's height is fixed by an assumed volume for each oxide, which the added thickness mostly repeats.", "note": "This is one small glass. Its step scatters from glass to glass by 0.6 to 1.2 V, depending on the layer, so only the mean of many is a prediction. A state's shares are as our DFT code divides it among the atoms, and another division would give other shares.", "caution": "Some of these results are doubtful; see the notes after them.", "zero_of_the_shifts": "The blank only adds HfO₂ to HfO₂, which should shift nothing, yet its vacuum step lies 0.26 ± 0.05 V from that of the stack with no layer, for an unknown cause. So the zero of these shifts is unsure by about that much, and those from the blank were mostly more negative than the measured ones. This layer's mean shift is negative from the blank and positive from the stack with no layer, so the calculation doesn't show which way it moves a threshold.", "threshold_shift_of_all_cells_V": {"mean": -0.193, "standard_error": 0.067, "cells": 126, "mean_from_the_stack_with_no_layer": 0.059}, "r2SCAN": {"vacuum_step_hafnia_less_silica_eV": -1.176, "slab_gap_eV": 3.137, "highest_filled_state_shares": {"O": 0.95, "Si": 0.0, "Hf": 0.04, "In": 0.0, "Ho": 0.0}, "lowest_empty_state_shares": {"O": 0.55, "Si": 0.04, "Hf": 0.02, "In": 0.39, "Ho": 0.01}, "threshold_shift_V": 0.21, "largest_force_left_eV_per_angstrom": 0.072, "dopants": {"Ho": {"effective_coordination_number": 6.25, "oxygen_bond_angstrom": 2.314, "share_of_its_oxygens_on_Si": 0.43, "share_of_its_oxygens_on_Hf": 0.71}, "In": {"effective_coordination_number": 4.65, "oxygen_bond_angstrom": 2.113, "share_of_its_oxygens_on_Si": 0.38, "share_of_its_oxygens_on_Hf": 0.58}}, "Si_O_Si_bridges": 42, "oxygens_on_one_Si": 12, "O_O_bonds": 0}, "HSE06_on_that_structure": {"vacuum_step_hafnia_less_silica_eV": -1.261, "slab_gap_eV": 4.232}, "structure_from_the_learned_potentials": {"cell_angstrom": [10.5, 10.5, 29.0], "elements": "O Si Si Si O O O Si O O O O O O O Si O O Si Si O O Si O O Si O O Si O Si O Si O Si O O O Si O O O O O Si Si O O O Si O O O O Si O O Si O O O O O Si O Si O Si Si Si O O O O Hf O O O Hf Hf O Hf O Hf Hf O O Hf O O O O Hf O O O O Hf Hf O O O Hf O O Hf O O O O Hf O Hf Hf O O Hf Hf Hf O O O O O O O O O Hf O O Hf Hf Hf Hf O O O O Hf O O O O In In O O O O O Ho O O In O O O In O Ho In In O", "tags": "00010101100101010011101101110001011110000001000010010101011110101100010112121211111222221212111212222222112122211212121121221211112122121122211111111111111111111111", "positions_angstrom": [[7.743, 0.365, 5.582], [9.655, 6.299, 8.2], [7.18, 1.645, 6.457], [8.616, 6.652, 11.17], [1.966, 5.513, 5.784], [2.735, 3.861, 9.728], [10.245, 7.582, 7.415], [2.522, 9.361, 10.34], [1.54, 0.015, 10.913], [6.762, 8.245, 5.387], [7.498, 1.3, 8.035], [9.634, 10.383, 9.972], [8.402, 5.485, 7.55], [8.485, 2.31, 17.754], [0.429, 5.288, 8.122], [2.046, 0.832, 14.632], [3.124, 0.401, 6.808], [3.268, 7.054, 7.546], [2.426, 6.948, 12.142], [3.552, 4.112, 11.082], [7.287, 5.939, 10.54], [9.973, 4.476, 5.83], [5.736, 5.913, 10.884], [5.689, 6.656, 12.33], [5.882, 6.712, 7.374], [1.387, 5.03, 13.83], [8.496, 0.091, 12.379], [8.546, 8.254, 11.334], [1.796, 0.036, 7.678], [5.55, 1.588, 6.257], [4.544, 6.226, 8.132], [2.023, 7.917, 10.928], [3.195, 3.532, 8.224], [9.554, 6.503, 9.824], [0.299, 2.398, 12.638], [1.378, 1.34, 13.257], [0.951, 3.877, 12.781], [1.057, 1.199, 8.572], [6.973, 10.341, 8.584], [4.412, 6.795, 5.248], [4.245, 4.676, 7.75], [9.366, 8.758, 5.396], [4.045, 2.17, 8.333], [5.182, 4.384, 10.999], [7.913, 9.271, 5.976], [8.308, 4.665, 6.152], [7.144, 5.593, 5.349], [2.264, 9.379, 8.723], [3.448, 2.829, 12.043], [2.872, 6.86, 5.968], [5.365, 10.351, 8.226], [4.815, 6.56, 9.701], [7.734, 9.245, 7.625], [3.994, 9.732, 10.884], [6.051, 6.814, 5.763], [0.076, 2.115, 11.051], [7.751, 3.126, 6.126], [8.487, 9.821, 11.003], [3.582, 7.351, 19.572], [0.784, 0.454, 15.598], [1.2, 6.492, 13.111], [1.903, 3.441, 7.212], [8.826, 6.081, 12.714], [0.908, 4.65, 6.689], [3.016, 5.54, 11.624], [5.08, 7.621, 13.464], [0.64, 10.018, 6.707], [0.274, 8.526, 6.216], [4.538, 0.976, 7.375], [0.437, 0.853, 10.082], [1.712, 7.989, 5.578], [7.112, 10.078, 10.15], [0.82, 7.769, 20.087], [2.148, 5.842, 21.931], [9.941, 2.17, 19.496], [10.121, 2.347, 21.724], [8.582, 0.573, 19.59], [2.148, 9.342, 21.934], [4.893, 2.555, 19.696], [7.419, 4.349, 17.35], [5.781, 0.574, 19.766], [10.146, 5.927, 19.606], [3.168, 10.19, 14.396], [3.614, 9.341, 23.331], [6.278, 0.598, 22.229], [7.394, 2.349, 21.932], [4.866, 5.847, 21.747], [6.278, 7.596, 22.23], [3.457, 4.219, 17.149], [4.909, 0.595, 23.704], [5.872, 5.748, 17.895], [7.724, 4.098, 23.748], [9.863, 9.4, 19.538], [8.354, 4.069, 15.59], [0.543, 4.01, 20.117], [7.391, 9.348, 21.934], [8.492, 9.49, 17.666], [3.614, 2.341, 23.331], [8.871, 2.346, 23.312], [10.163, 7.596, 23.679], [7.723, 0.599, 23.747], [10.119, 5.845, 21.724], [3.613, 5.841, 23.329], [4.866, 9.347, 21.748], [8.876, 7.558, 19.47], [9.849, 9.546, 16.137], [2.466, 7.591, 23.748], [8.463, 0.63, 15.687], [2.466, 4.091, 23.747], [4.909, 7.593, 23.705], [1.034, 0.591, 22.212], [6.077, 7.554, 20.09], [9.064, 6.019, 14.768], [1.034, 4.091, 22.21], [6.037, 2.767, 17.973], [2.466, 0.591, 23.752], [4.39, 2.383, 16.7], [8.871, 5.845, 23.312], [4.87, 5.762, 19.679], [6.132, 4.143, 20.178], [10.164, 4.093, 23.68], [0.486, 9.065, 17.788], [10.161, 0.596, 23.68], [4.909, 4.095, 23.706], [0.534, 2.599, 17.844], [4.867, 2.348, 21.748], [3.587, 4.208, 19.883], [5.284, 7.107, 14.996], [2.089, 7.816, 18.267], [3.089, 7.402, 16.59], [2.149, 2.34, 21.934], [4.804, 9.152, 19.529], [1.033, 7.592, 22.21], [8.87, 9.346, 23.312], [7.22, 0.674, 17.838], [7.393, 5.847, 21.933], [1.139, 5.935, 18.256], [8.728, 4.802, 18.755], [7.724, 7.596, 23.746], [6.278, 4.097, 22.23], [10.119, 9.346, 21.724], [2.956, 2.07, 15.232], [9.663, 7.922, 15.121], [3.485, 1.972, 18.433], [7.335, 7.463, 18.096], [2.002, 3.909, 18.519], [0.289, 4.985, 15.046], [3.495, 7.709, 13.096], [0.61, 0.603, 20.024], [5.36, 3.822, 15.465], [2.93, 4.85, 14.319], [9.881, 2.561, 15.942], [3.379, 9.498, 18.182], [5.653, 9.126, 13.618], [4.493, 0.037, 12.639], [5.953, 8.989, 17.854], [7.988, 6.307, 16.504], [5.693, 1.578, 13.393], [4.121, 5.68, 15.94], [5.566, 0.682, 16.512], [4.471, 9.162, 16.113], [4.342, 3.214, 13.792], [7.68, 1.197, 13.803], [9.501, 2.369, 13.63]]}, "structure_after_r2SCAN": {"cell_angstrom": [10.5, 10.5, 29.0], "elements": "O Si Si Si O O O Si O O O O O O O Si O O Si Si O O Si O O Si O O Si O Si O Si O Si O O O Si O O O O O Si Si O O O Si O O O O Si O O Si O O O O O Si O Si O Si Si Si O O O O Hf O O O Hf Hf O Hf O Hf Hf O O Hf O O O O Hf O O O O Hf Hf O O O Hf O O Hf O O O O Hf O Hf Hf O O Hf Hf Hf O O O O O O O O O Hf O O Hf Hf Hf Hf O O O O Hf O O O O In In O O O O O Ho O O In O O O In O Ho In In O", "tags": "00010101100101010011101101110001011110000001000010010101011110101100010112121211111222221212111212222222112122211212121121221211112122121122211111111111111111111111", "positions_angstrom": [[7.743, 0.365, 5.582], [9.655, 6.299, 8.2], [7.18, 1.645, 6.457], [8.497, 6.636, 11.1], [1.966, 5.513, 5.784], [2.702, 3.903, 9.691], [10.245, 7.582, 7.415], [2.458, 9.454, 10.335], [1.606, 0.228, 10.891], [6.762, 8.245, 5.387], [7.498, 1.3, 8.035], [9.7, 10.315, 10.013], [8.402, 5.485, 7.55], [8.108, 2.641, 17.348], [0.429, 5.288, 8.122], [1.717, 1.081, 14.415], [3.124, 0.401, 6.808], [3.268, 7.054, 7.546], [2.182, 7.093, 12.1], [3.288, 4.256, 11.118], [7.149, 5.878, 10.557], [9.973, 4.476, 5.83], [5.622, 6.047, 10.974], [5.646, 7.009, 12.273], [5.882, 6.712, 7.374], [1.199, 5.141, 13.714], [8.543, 0.005, 12.425], [8.402, 8.232, 11.222], [1.796, 0.036, 7.678], [5.55, 1.588, 6.257], [4.544, 6.226, 8.132], [1.77, 8.108, 10.935], [3.195, 3.532, 8.224], [9.473, 6.462, 9.805], [0.012, 2.63, 12.41], [1.006, 1.539, 13.06], [0.721, 4.078, 12.58], [1.057, 1.199, 8.572], [6.973, 10.341, 8.584], [4.412, 6.795, 5.248], [4.245, 4.676, 7.75], [9.366, 8.758, 5.396], [4.045, 2.17, 8.333], [4.931, 4.605, 11.393], [7.913, 9.271, 5.976], [8.308, 4.665, 6.152], [7.144, 5.593, 5.349], [2.264, 9.379, 8.723], [3.196, 2.936, 12.038], [2.872, 6.86, 5.968], [5.365, 10.351, 8.226], [4.737, 6.538, 9.708], [7.734, 9.245, 7.625], [3.946, 9.736, 10.865], [6.051, 6.814, 5.763], [-0.112, 2.246, 10.833], [7.751, 3.126, 6.126], [8.493, 9.808, 10.999], [3.098, 7.62, 19.276], [0.452, 0.712, 15.381], [0.979, 6.648, 13.096], [1.903, 3.441, 7.212], [8.717, 6.093, 12.624], [0.908, 4.65, 6.689], [2.665, 5.702, 11.442], [4.894, 7.942, 13.358], [0.64, 10.018, 6.707], [0.274, 8.526, 6.216], [4.538, 0.976, 7.375], [0.403, 0.915, 10.053], [1.712, 7.989, 5.578], [7.137, 10.185, 10.159], [0.309, 8.046, 19.78], [1.579, 6.124, 21.636], [9.466, 2.452, 19.178], [9.552, 2.629, 21.429], [8.093, 0.836, 19.115], [1.58, 9.625, 21.639], [4.463, 2.789, 19.416], [6.981, 4.571, 16.962], [5.196, 0.836, 19.696], [9.635, 6.201, 19.3], [2.81, 10.413, 14.148], [3.046, 9.624, 23.036], [5.71, 0.881, 21.934], [6.825, 2.632, 21.637], [4.298, 6.13, 21.452], [5.71, 7.878, 21.935], [3.038, 4.474, 16.83], [4.341, 0.878, 23.409], [5.407, 6.027, 17.571], [7.156, 4.381, 23.453], [9.372, 9.657, 19.22], [8.077, 4.312, 15.282], [0.037, 4.298, 19.81], [6.823, 9.63, 21.64], [8.084, 9.668, 17.24], [3.046, 2.623, 23.036], [8.302, 2.629, 23.017], [9.595, 7.879, 23.384], [7.154, 0.882, 23.452], [9.551, 6.128, 21.429], [3.045, 6.124, 23.034], [4.297, 9.629, 21.453], [8.373, 7.835, 19.133], [9.533, 9.763, 15.832], [1.898, 7.873, 23.453], [8.125, 0.898, 15.412], [1.898, 4.374, 23.452], [4.341, 7.875, 23.41], [0.466, 0.874, 21.917], [5.575, 7.83, 19.789], [8.898, 6.166, 14.628], [0.466, 4.374, 21.914], [5.662, 2.955, 17.727], [1.897, 0.873, 23.457], [3.993, 2.661, 16.451], [8.302, 6.128, 23.017], [4.395, 6.032, 19.389], [5.634, 4.431, 19.885], [9.596, 4.376, 23.385], [0.076, 9.376, 17.52], [9.593, 0.878, 23.385], [4.341, 4.377, 23.411], [0.138, 2.855, 17.58], [4.298, 2.631, 21.454], [3.114, 4.477, 19.55], [5.035, 7.471, 14.911], [1.646, 8.085, 17.972], [2.672, 7.662, 16.31], [1.58, 2.622, 21.639], [4.356, 9.46, 19.256], [0.465, 7.875, 21.915], [8.302, 9.628, 23.017], [6.921, 0.936, 17.27], [6.825, 6.129, 21.638], [0.643, 6.223, 17.937], [8.226, 5.095, 18.432], [7.156, 7.878, 23.451], [5.71, 4.38, 21.935], [9.551, 9.628, 21.429], [2.637, 2.302, 14.98], [9.486, 8.075, 14.936], [3.09, 2.198, 18.126], [6.865, 7.729, 17.713], [1.546, 4.236, 18.204], [0.107, 5.003, 14.933], [3.318, 7.803, 12.996], [0.083, 0.877, 19.737], [5.189, 4.133, 15.349], [2.778, 5.028, 14.097], [9.585, 2.82, 15.661], [2.953, 9.772, 17.871], [5.35, 9.481, 13.502], [4.172, 0.391, 12.497], [5.556, 9.353, 17.59], [7.585, 6.525, 16.169], [5.558, 1.865, 13.055], [3.839, 5.996, 15.769], [5.19, 0.966, 16.106], [4.066, 9.446, 15.887], [4.406, 3.571, 13.555], [7.482, 1.346, 13.444], [9.156, 2.648, 13.306]]}, "notes_on_the_results": {"known_limit": "Where our DFT code holds a lanthanide's 4f shell in the core, it uses pslibrary's PAW files with an added f projector. That projector was set by agreement with VASP, so a repeat in VASP isn't wholly independent. "}, "run_times": ["melt and quench of 2 cells with the learned potential PET-MAD, 64 runs (164 atoms): 1,989 to 6,169 s each on 4 vCPUs (AMD EPYC, Intel Xeon).", "r²SCAN relaxation in our DFT code, 128 runs (164 atoms): 141 to 1,187 s each on 16 vCPUs (AMD EPYC, Intel Xeon).", "HSE06 single point in our DFT code, 4 runs (164 atoms): 423 to 1,317 s each on 16 vCPUs (AMD EPYC, Intel Xeon)."]}